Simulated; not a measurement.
{"formula": "Tl2YbP2S7", "space_group": "C2/m", "property": "Bader charges", "method": {"name": "r²SCAN+rVV10, with Bader's analysis of the density", "program": "our DFT code", "known_error": "In our tests on over 100 crystals, our DFT code's and VASP's mean charges of an element differed by 0.01 e in the median, and by about 0.3 e at most, in perchlorates, where our DFT code's match a calculation with all the electrons."}, "notes": ["Sites are numbered by element in the order of the structure's list, and are given only where an element's atoms differ by 0.05 e or more.", "A Bader charge is not an oxidation state: in a salt it's usually smaller, and in an alloy it also counts how the atoms share the space.", "Our own script averages the atoms' charges, and gives any maximum of the density on a bond between two like atoms of a non-metal or metalloid to those atoms.", "The values leave out spin–orbit coupling.", "The remaining notes are on the crystal's structure and ground state.", "r²SCAN binds trivalent Yb too weakly, by about 0.6 eV for each Yb atom beyond its usual error, and divalent YbCl₂ by 0.4, in our tests against measurement. It also puts Yb's filled 4f levels too high, which narrows the gap of a compound of divalent Yb or closes it.", "Beside the open 4f shell of trivalent Ce, Eu or Yb, the gap in r²SCAN+rVV10 usually opens at the 4f levels, and was 4 to 8 times too narrow in our tests on five oxides.", "r²SCAN+rVV10 can choose the wrong magnetic order, or give one to a crystal that really has none."], "caution": "Some of these results are doubtful; see the notes after them.", "structure": {"cell": {"a": 20.666, "b": 6.599, "c": 9.117, "beta": 108.56}, "sites": [["Tl", "4i", 0.0128, 0, 0.2583], ["Tl", "4i", 0.317, 0, 0.6828], ["Yb", "4i", 0.3371, 0, 0.1591], ["P", "4i", 0.1649, 0, 0.0499], ["P", "4i", 0.4491, 0, 0.5174], ["S", "4i", 0.2215, 0, 0.9018], ["S", "4i", 0.2292, 0, 0.2726], ["S", "4i", 0.4703, 0, 0.7468], ["S", "8j", 0.1008, 0.2509, 0.5923], ["S", "8j", 0.1035, 0.2492, 0.0104]], "relaxed_in": "r²SCAN+rVV10", "starting_structure": "a guess, made by putting other elements into another crystal's structure, and relaxing or resizing it with learned potentials"}, "values": {"mean_charges_e": null}, "ground_state": {"method": "r²SCAN+rVV10", "program": "our DFT code", "energy_above_hull_meV_per_atom": 0, "magnetic_order": "antiferromagnetic", "kind_of_order_is_decided_in_this_method": false}, "notes_on_the_results": {"notes": ["A run for this analysis departs from the ground state's: a moment differs by 1.38 μB. So one of the two isn't converged, or they are in different states. For that reason its figures, which follow, don't count as the crystal's values.", "Bader charges, in e, as each element's mean: Tl +0.69, Yb +1.86, P +1.54 and S −0.90.", "Where an element's atoms differ, their charges by site are: P1 +1.64, P2 +1.44, S1 −0.95, S2 −0.90, S3 −0.90, S4 −0.90 and S5 −0.89.", "The atoms' regions have mean volumes, in Å³, of: Tl 31.5, Yb 15.0, P 9.9 and S 28.1.", "The remaining notes are on the crystal's structure and ground state.", "The magnetic order is undecided, since the lowest states are too close to rank with confidence."]}, "run_times": {"this_property": ["Our DFT code, r²SCAN+rVV10 single point with Bader charges (24 atoms, 160 k-points, spin-polarised): 16 min on 16 vCPUs (Intel Xeon)."]}}